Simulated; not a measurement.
{"series": "The resistivity of S in place of an atom in conductors for wiring", "what_changes": "the conductor, and the site in a compound", "about": "These values are gathered from the members' own records, and the series may have further members that aren't given here. A pair of members is compared in the methods that have both. The methods disagree on it if two put it in opposite orders, each by more than any stated margin, and it's otherwise too close to tell if one is within that margin. Signs are counted likewise. A percentage is null where the mean size is within the margin. Agreement between methods doesn't show that they're right.", "quantities": [{"quantity": "the added resistivity in the dilute limit, in µΩ·cm per at.%, as a mean over directions", "methods_and_checks": ["The cold residual resistivity of a lone relaxed defect, by plane-wave PAW DFT, with no spin–orbit coupling. This method passed its lab check on elemental metals. The main method differed from the measured residual resistivities of 67 solutes and vacancies, in 12 elemental metals, by 30% on average, where our limit for passing is 35%. The 6 vacancies were off by a factor of 1.6 on average (5 too high), and the 12 solutes in cobalt by a factor of 1.6 on average (11 too low). The worst was a magnetic solute, too low by a factor of 4.9 in r²SCAN, but within a quarter in three other functionals. The main method differed from 6 less certain values, among them Ru's only two, by a factor of 2.3 on average. We found no measurement for Rh, Ir or a compound."], "members": [{"member": "Cu: S on the Cu site", "r²SCAN": 9.14, "PBEsol": 9.09, "RPBE": 9.19, "LAK": 9.3}, {"member": "Al3Sc: S bound to a vacancy on the Sc site", "r²SCAN": 21.5, "PBEsol": 21.3, "RPBE": 21.9, "LAK": 21.5}, {"member": "Al3Sc: S on the Al site", "r²SCAN": 18.1, "PBEsol": 18.1, "RPBE": 19.5, "LAK": 18.4}, {"member": "CoSi2: S on the Co site", "r²SCAN": 12.3, "PBEsol": 12.2, "RPBE": 12.4, "LAK": 12.7}, {"member": "CoSi2: S on the Si site", "r²SCAN": 2.54, "PBEsol": 2.62, "RPBE": 2.87, "LAK": 2.61}, {"member": "CuAl2: S bound to a vacancy on the Al site", "r²SCAN": 11.7, "PBEsol": 10.5, "RPBE": 10.3, "LAK": 12.2}, {"member": "CuAl2: S on the Cu site", "note": "In r²SCAN it's only metastable, since the same atoms are 0.62 eV lower as a pair: S at a vacancy of Al, near Al on the Cu site.", "r²SCAN": 11.5, "PBEsol": 10.2, "RPBE": 9.8, "LAK": 11.9}, {"member": "Ir: S on the Ir site", "r²SCAN": 4.94, "PBEsol": 4.87, "RPBE": 4.9, "LAK": 5.08}, {"member": "Mo: S on the Mo site", "r²SCAN": 8.87, "PBEsol": 7.95, "RPBE": 8.6, "LAK": 10.3}, {"member": "NiAl: S on the Al site", "note": "Another form lies within 0.04 eV, and may be the real one.", "r²SCAN": 7.35, "PBEsol": 7.4, "RPBE": 7.92, "LAK": 7.49}, {"member": "NiAl: S on the Ni site", "r²SCAN": 12.8, "PBEsol": 12.6, "RPBE": 12.8, "LAK": 13.1}, {"member": "NiSi: S on the Ni site", "r²SCAN": 29.2, "PBEsol": 29.0, "RPBE": 29.3, "LAK": 29.6}, {"member": "NiSi: S on the Si site", "r²SCAN": 15.7, "PBEsol": 15.1, "RPBE": 15.8, "LAK": 16.3}, {"member": "Rh: S on the Rh site", "r²SCAN": 4.24, "PBEsol": 4.28, "RPBE": 4.25, "LAK": 4.21}, {"member": "Ru: S on the Ru site", "r²SCAN": 9.45, "PBEsol": 9.49, "RPBE": 9.63, "LAK": 9.61}, {"member": "RuAl: S on the Al site", "r²SCAN": 2.94, "PBEsol": 2.74, "RPBE": 2.85, "LAK": 3.37}, {"member": "RuAl: S on the Ru site", "note": "In r²SCAN it's only metastable, since the same atoms are 0.45 eV lower as a pair: S on one of Al's sites, near Al on the Ru site.", "r²SCAN": 12.5, "PBEsol": 12.5, "RPBE": 12.7, "LAK": 12.6}, {"member": "Ta: S bound to a vacancy on the Ta site", "r²SCAN": 6.81, "PBEsol": 6.35, "RPBE": 6.85, "LAK": 7.95}, {"member": "TiSi2: S bound to a vacancy on the Ti site", "note": "In r²SCAN it's only metastable, since the same atoms are 0.20 eV lower as a pair: S on one of Si's sites, near Si on the Ti site.", "r²SCAN": 27.4, "PBEsol": 27.1, "RPBE": 26.9, "LAK": 27.1}, {"member": "TiSi2: S on the Si site", "r²SCAN": 5.13, "PBEsol": 4.79, "RPBE": 5.17, "LAK": 5.31}, {"member": "Al: S bound to a vacancy on the Al site", "r²SCAN": 4.65, "PBEsol": 4.15, "RPBE": 4.14, "LAK": 4.92}, {"member": "Co: S on the Co site"}, {"member": "Nb: S on the Nb site", "r²SCAN": 6.91, "PBEsol": 6.6, "RPBE": 6.88, "LAK": 7.48}, {"member": "W: S on the W site", "note": "Spin–orbit coupling, which these values lack, raises the small cell's by 46%.", "r²SCAN": 10.6, "PBEsol": 9.06, "RPBE": 9.67, "LAK": 12.7}, {"member": "Ag: S on the Ag site", "r²SCAN": 9.22, "PBEsol": 9.71, "RPBE": 9.15, "LAK": 8.45}, {"member": "Au: S bound to a vacancy on the Au site", "r²SCAN": 10.2, "PBEsol": 10.6, "RPBE": 10.4, "LAK": 9.54}, {"member": "Ni: S on the Ni site"}, {"member": "Pd: S bound to a vacancy on the Pd site"}, {"member": "Pt: S bound to a vacancy on the Pt site"}, {"member": "V: S on the V site"}]}]}